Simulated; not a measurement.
{"formula": "GeSiO4", "space_group": "P3_121", "property": "point defect", "of": {"defect": "F on O's site", "site": ["O", "6c", 0.1254, 0.7195, 0.7867]}, "method": {"name": "HSE06 supercell at one k-point, with the atoms held where r²SCAN left them after a search in PBEsol, and corrected for its size", "program": "VASP 6.6.1, with our DFT code for the band gap and the permittivities, and pydefect 0.10.1 for the correction", "known_error": "Twenty donors' levels were 0.13 eV from measured ones on average, but the eight deeper than 0.1 eV were 0.3 off and the worst 1.2."}, "notes": ["Charges from +1 to −1 were calculated, in a supercell of 72 atoms whose images lie 9.9 Å apart. There, at one mean-value k-point, away from Γ, VASP relaxed eleven defect structures with PBEsol, and then, with r²SCAN, the best at each charge that the defect held. A relaxation stops, often at its first step in the second functional, once it is predicted to gain under 4 meV more in the first or 8 meV in the second, and that gain is counted. One that runs out of steps may have up to 50 meV left. The size correction (after Kumagai and Oba) uses a static permittivity of 5.1 to 5.3 by axis. Of two sites it is on the one that is lowest at a charge of +1, by 0.02 eV in PBEsol. Its other charges were started only there, and on another site its levels may differ.", "Only the nearest neighbours are listed, so longer bonds may be left out.", "The remaining notes are on the crystal's structure and ground state.", "The gap in r²SCAN is typically 20 to 30% too narrow, by our tests."], "caution": "Some of these results are doubtful; see the notes after them.", "structure": {"cell": {"a": 4.95, "c": 11.063}, "sites": [["Ge", "3a", 0.4577, 0, "1/3"], ["Si", "3b", 0.4588, 0, "5/6"], ["O", "6c", 0.1063, 0.7015, 0.2791], ["O", "6c", 0.1254, 0.7195, 0.7867]], "relaxed_in": "r²SCAN", "starting_structure": "an ordered model of a disordered alloy, made by putting other elements into a structure from the Materials Project or the Crystallography Open Database and relaxing it with the learned potential PET-OMat"}, "values": {"host_band_gap_eV": 6.5, "stable_charges": [1, 0, -1], "transition_levels": [{"charges": "+1/0", "above_valence_band_eV": 4.35, "below_conduction_band_eV": 2.16}, {"charges": "0/-1", "above_valence_band_eV": 4.52, "below_conduction_band_eV": 1.98}]}, "ground_state": {"method": "r²SCAN", "program": "our DFT code", "energy_above_hull_meV_per_atom": 41, "magnetic_order": "none"}, "notes_on_the_results": {"notes": ["VASP then ran HSE06 on three of the defect's structures and on the perfect cell, with the atoms held. Those are the states that were stable in r²SCAN or might become so, and the hybrid hasn't tested any other charge. The valence-band top is the perfect cell's highest level, moved by r²SCAN's step from its k-point to the true top, and the gap of 6.5 eV is HSE06's by our DFT code.", "As the Fermi level rises through the gap, the defect's charge goes from +1 to 0, then −1. (+1/0) lies 4.35 eV above the valence-band top and 2.16 eV below the conduction-band bottom. (0/−1) lies 4.52 eV above the valence-band top and 1.98 eV below the conduction-band bottom.", "Counting from the valence-band top, the study from r²SCAN's energies, in the same gap, has (+1/0) at 4.27 eV; (0/−1) at 4.51 eV.", "At a charge of +1, it has 1 Si at 1.70 Å and 1 Ge at 1.99 Å, where O had 1 Si at 1.62 Å and 1 Ge at 1.74 Å. At a charge of 0, with one unpaired electron and 51% of the atoms' spin on one Ge, it has 1 Si at 1.61 Å, where O had 1 Si at 1.62 Å and 1 Ge at 1.74 Å, and lies 0.6 Å off the site. At a charge of −1, it has 1 Si at 1.66 Å, where O had 1 Si at 1.62 Å and 1 Ge at 1.74 Å, and lies 1.3 Å off the site.", "The charge 0 is stable by only 0.08 eV, which is within this method's error, so it may not be stable at all. HSE06 often makes so wide a gap too narrow, by a few tenths of an eV or, in the widest, by over 2 eV, so levels may lie further from one edge or both than is given, and one just inside the true gap may be missed."]}, "run_times": {"this_property": ["Our DFT code, r²SCAN single point (18 atoms, 50 k-points): 7 s on 4 vCPUs (AMD EPYC).", "Our DFT code, HSE06 single point with band energies (18 atoms, 36 k-points, bands at 1 k-point): 31 s on 16 vCPUs (AMD EPYC).", "Our DFT code, r²SCAN single point with band energies (18 atoms, 108 k-points, bands at 4 k-points): 14 s on 4 vCPUs (AMD EPYC).", "Our DFT code, r²SCAN DFPT Γ-point phonons, permittivity and Born charges with their ground state (18 atoms, 50 k-points, 50-point k-mesh for the density and further k-points of its own for the field's response): 34 s on 16 vCPUs (AMD EPYC).", "pydefect, finite-size charge corrections, 12 runs: 2 to 3 s each on 4 vCPUs, summing to 25 s.", "Its runs, timed or not, include those on the perfect crystal, and the semilocal search for the defect's structures."]}}